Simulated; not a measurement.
{"formula": "Cs3Nb2AsSe11", "space_group": "Cc", "property": "relaxed structure and ground state", "method": {"name": "vdW-DF3-opt2", "program": "VASP 6.6.1", "in_general": "The crystal is relaxed with density functional theory in VASP, a plane-wave PAW code, using vdW-DF3-opt2, a nonlocal van der Waals functional, with spin. DFT starts from a learned potential's guess (PET-MAD or PET-OMat) where that lies near the starting structure, and from the starting structure too where the guess goes far. A few collinear magnetic orders are tried wherever a moment survives, and the relaxation keeps the starting symmetry unless such an order lowers it. All this is at 0 K, for perfectly ordered crystals, without zero-point energy, spin–orbit coupling or a Hubbard U. VASP gives the energies, forces and stresses, and our own optimiser moves the atoms and the cell, with the stress corrected for the finite cutoff."}, "values": {"volume_Å3_per_atom": 30.66, "density_g_per_cm3": 4.87, "formation_energy_eV_per_atom": -0.77, "band_gap_eV": 1.05, "least_direct_gap_eV": 1.18, "magnetic_order": "none"}, "structure": {"cell": {"a": 15.143, "b": 13.711, "c": 10.143, "beta": 98.05}, "sites": [["Cs", "4a", 0, 0.0706, 0], ["Cs", "4a", 0.1048, 0.4219, 0.7617], ["Cs", "4a", 0.2501, 0.0724, 0.6657], ["Nb", "4a", 0.1964, 0.2336, 0.2736], ["Nb", "4a", 0.3766, 0.3038, 0.0859], ["As", "4a", 0.4624, 0.1706, 0.8204], ["Se", "4a", 0.028, 0.165, 0.667], ["Se", "4a", 0.084, 0.3133, 0.0886], ["Se", "4a", 0.1121, 0.3379, 0.4357], ["Se", "4a", 0.1284, 0.0869, 0.33], ["Se", "4a", 0.2033, 0.2142, 0.016], ["Se", "4a", 0.2903, 0.4661, 0.0299], ["Se", "4a", 0.299, 0.4068, 0.2532], ["Se", "4a", 0.3215, 0.26, 0.4763], ["Se", "4a", 0.3647, 0.1721, 0.2882], ["Se", "4a", 0.385, 0.1149, 0.0092], ["Se", "4a", 0.3938, 0.329, 0.8312]], "relaxed_in": "vdW-DF3-opt2", "starting_structure": "a measured one from the Crystallography Open Database", "before_relaxation": {"space_group": "Cc", "cell": {"a": 15.254, "b": 13.748, "c": 10.187, "beta": 98.37}, "sites": [["Cs", "4a", 0, 0.0683, 0], ["Cs", "4a", 0.1088, 0.4239, 0.7581], ["Cs", "4a", 0.2521, 0.0761, 0.6726], ["Nb", "4a", 0.1986, 0.2302, 0.2736], ["Nb", "4a", 0.3805, 0.2973, 0.0875], ["As", "4a", 0.4662, 0.1649, 0.8272], ["Se", "4a", 0.0277, 0.1669, 0.6697], ["Se", "4a", 0.0895, 0.3078, 0.084], ["Se", "4a", 0.1156, 0.336, 0.4323], ["Se", "4a", 0.1316, 0.0873, 0.3293], ["Se", "4a", 0.2045, 0.2109, 0.0186], ["Se", "4a", 0.2949, 0.4583, 0.0279], ["Se", "4a", 0.3017, 0.4036, 0.2461], ["Se", "4a", 0.3247, 0.2558, 0.4738], ["Se", "4a", 0.3655, 0.17, 0.2918], ["Se", "4a", 0.3957, 0.1104, 0.0126], ["Se", "4a", 0.3973, 0.3198, 0.8341]]}}, "measured": ["Measured at an unlisted temperature: a = 15.254 Å, b = 13.748 Å, c = 10.187 Å and β = 98.37° (Do and Kanatzidis, Journal of Alloys and Compounds 381, 41, 2004; COD 1536475). The relaxed volume is 1.3% smaller. In the measured cell, the relaxed fractional coordinates put every atom within 0.13 Å of its measured place. One Se atom's nearest Se in the measured crystal lies at 2.37 Å, and in the relaxed one those two lie 2.45 Å apart. Either the calculation or the measurement may be at fault, since published coordinates are often much less sure than the cell."], "notes_on_the_results": {"notes": ["Relaxed Cs₃Nb₂AsSe₁₁: space group Cc, 34 atoms in the primitive cell, 30.66 Å³ per atom, 4.87 g/cm³", "Neighbours: Cs1 has 11 Se at 3.52 to 4.16 Å [1 more Se at 4.47 Å]. Cs2 has 12 Se at 3.52 to 4.52 Å and 1 As at 4.12 Å [1 more As at 4.86 Å]. Cs3 has 10 Se at 3.44 to 4.35 Å and 1 As at 3.63 Å [2 more Se at 4.63 to 4.66 Å]. Nb1 has 7 Se at 2.36 to 2.86 Å [distorted NbSe₇ pentagonal bipyramid]. Nb2 has 7 Se at 2.36 to 2.89 Å [distorted NbSe₇ pentagonal bipyramid]. As has 3 Se (1 at 2.40, 1 at 2.42 and 1 at 2.50 Å) and 2 Cs at 3.63 and 4.12 Å. Se1 and Se4 have 1 Nb at 2.36 Å and 4 Cs at 3.44 to 3.79 Å. Se2 has 1 Se at 2.45 Å, 1 Nb at 2.59 Å (Se–Se–Nb 63°) and 3 Cs (1 at 3.63, 1 at 3.69 and 1 at 4.03 Å). Se3 has 1 As at 2.40 Å, 1 Nb at 2.64 Å (As–Se–Nb 100°) and 2 Cs at 3.52 and 3.73 Å. Se5 has 1 Se at 2.45 Å, 2 Nb at 2.64 and 2.89 Å and 4 Cs at 3.64 to 4.24 Å. Se6 has 1 Se at 2.39 Å, 1 Nb at 2.60 Å (Se–Se–Nb 63°) and 3 Cs (1 at 3.54, 1 at 3.68 and 1 at 4.20 Å). Se7 has 1 Se at 2.39 Å, 2 Nb at 2.61 and 2.86 Å and 2 Cs at 3.67 and 3.77 Å. Se8 has 1 Se at 2.42 Å, 1 Nb at 2.62 Å (Se–Se–Nb 64°) and 2 Cs at 3.47 and 3.55 Å. Se9 has 2 Se at 2.42 and 2.99 Å, 2 Nb at 2.67 and 2.76 Å and 2 Cs at 3.90 Å. Se10 has 1 As at 2.50 Å, 1 Nb at 2.71 Å, 2 Se at 2.99 and 3.08 Å and 3 Cs (1 at 3.77, 1 at 3.83 and 1 at 3.94 Å). Se11 has 1 As at 2.42 Å, 1 Nb at 2.65 Å (As–Se–Nb 92°) and 4 Cs at 3.96 to 4.52 Å. The shortest Nb–Nb distance is 3.67 Å.", "Formation energy: −0.770 eV per atom, from bcc Cs (space group Im-3m), bcc Nb (space group Im-3m), grey As (space group R-3m) and trigonal Se (space group P3_121).", "Magnetism: no moments survive from a start with parallel spins.", "Band gap (vdW-DF3-opt2): 1.05 eV, indirect, from Γ to a point near k = (0.94, 0.06, −0.5). The least direct gap is 1.18 eV, at a point near k = (0.85, 0.11, −0.49). Here k is in the reciprocal axes of the conventional cell."]}, "run_times": {"this_calculation": ["The learned potential PET-MAD, first guess at the structure, which DFT may not use (34 atoms): 17 s on 4 vCPUs (AMD EPYC).", "VASP, vdW-DF3-opt2 single point, 2 runs (34 atoms): 6.0 min (24 k-points) and 6.8 min (9 k-points, spin-polarised, light settings) on 32 vCPUs (AMD EPYC).", "The learned potential PET-OMat, finite-difference Hessian to precondition DFT's relaxation (34 atoms): 18 s on 4 vCPUs (AMD EPYC).", "VASP, vdW-DF3-opt2 relaxation (34 atoms, 9 k-points, 6 steps): 14 min on 32 vCPUs (Intel Xeon).", "VASP, vdW-DF3-opt2 single point with band energies (34 atoms, 12 k-points, bands at 103 k-points): 23 min on 32 vCPUs (AMD EPYC).", "Together these used 27 vCPU-hours."]}}